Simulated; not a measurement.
{"material": "amorphous SiO₂/largely crystalline HfO₂ with an oxide layer of 50% Tb and 50% Zr", "family": "dipole layers between amorphous silica and largely crystalline hafnia", "design": {"dopant": "Zr", "codopant": "Tb", "share": 50}, "added_cations_1e14_per_cm2": {"Tb": 3.63, "Zr": 3.63}, "method": "Learned potentials made this structure. NEP89 quenched the two films, and PET-MAD relaxed them, and then, with every mass set to 25 u, melted the middle of the stack at 5000 K, held it at 3200 K for 4.5 ps, cooled it to 1400 K in 9 ps and then to 100 K, and relaxed it. r²SCAN in our DFT code at 500 eV (PAW, Γ point, dipole correction) then relaxed it for up to 12 steps, towards 0.12 eV/Å. Atoms tagged 0 stayed where the potentials put them, and those tagged 2 moved as one body. The undoped stacks' and crystalline oxides' values were calculated beforehand in our DFT code, with the same PAW files. A threshold shift is the vacuum step of a blank, which is the same stack with a layer of HfO₂, less this stack's. The learned potential is poor for open 4f shells, so it melted Y in place of Tb, and only the DFT relaxation tells the two apart. There Tb is trivalent, with its 4f electrons held in the core, so their levels are left out of the gap.", "check_against_measurements": "This method missed its check: for six elements, differences between mean shifts were 0.32 V off, where 0.25 was allowed and predicting no change gives 0.44. That supports a large change's direction, and not its size. The other quantities are unchecked. No measured shift was compared for Tb. No measured shift was compared for Zr.", "limits": "There is no silicon channel, gate metal or fixed charge, and the layer was put at the interface by hand. The potentials have no explicit long-range electrostatics. PET-MAD's energies favour large dipoles more than r²SCAN's do, so it probably exaggerates differences between layers. The slab's free faces can set its gap. The melt's height is fixed by an assumed volume for each oxide, which the added thickness mostly repeats.", "note": "This is one small glass. Its step scatters from glass to glass by 0.6 to 1.2 V, depending on the layer, so only the mean of many is a prediction. A state's shares are as our DFT code divides it among the atoms, and another division would give other shares.", "caution": "Some of these results are doubtful; see the notes after them.", "zero_of_the_shifts": "The blank only adds HfO₂ to HfO₂, which should shift nothing, yet its vacuum step lies 0.26 ± 0.05 V from that of the stack with no layer, for an unknown cause. So the zero of these shifts is unsure by about that much, and those from the blank were mostly more negative than the measured ones.", "threshold_shift_of_all_cells_V": {"mean": -0.348, "standard_error": 0.06, "cells": 125, "mean_from_the_stack_with_no_layer": -0.085}, "r2SCAN": {"vacuum_step_hafnia_less_silica_eV": -1.015, "slab_gap_eV": 4.191, "highest_filled_state_shares": {"O": 0.95, "Si": 0.01, "Hf": 0.01, "Zr": 0.0, "Tb": 0.02}, "lowest_empty_state_shares": {"O": 0.37, "Si": 0.01, "Hf": 0.22, "Zr": 0.38, "Tb": 0.02}, "threshold_shift_V": -0.611, "largest_force_left_eV_per_angstrom": 0.176, "dopants": {"Tb": {"effective_coordination_number": 4.75, "oxygen_bond_angstrom": 2.25, "share_of_its_oxygens_on_Si": 0.5, "share_of_its_oxygens_on_Hf": 0.43}, "Zr": {"effective_coordination_number": 4.71, "oxygen_bond_angstrom": 2.066, "share_of_its_oxygens_on_Si": 0.5, "share_of_its_oxygens_on_Hf": 0.39}}, "Si_O_Si_bridges": 40, "oxygens_on_one_Si": 16, "O_O_bonds": 0}, "structure_from_the_learned_potentials": {"cell_angstrom": [10.5, 10.5, 29.0], "elements": "O O O Si O Si Si Si O O O O O O Si O Si Si O O O O O O Si O Si O O Si Si Si O Si O O O Si Si O O O O O O O O Si O O O Si O Si O O O O O O Si O Si O Si O Si O Si O Si O O O O O O O Hf O O O O O O Hf Hf Hf O Hf O Hf O O Hf O O O O O O O O O O Hf O O Hf O O O O Hf O Hf Hf O O O O Hf O Hf O O Hf O O O Hf Hf O O Hf Hf Hf Hf O Hf Hf O O Hf Zr Zr O Zr O O O O Tb O Tb O O Tb O O O O Tb Zr O O", "tags": "1010001111111110011110001100010101011111001110111010111000000010011100001121121121221222111112221212112112221122111122222121122111112122222122211111111111111111111111", "positions_angstrom": [[4.69, 9.683, 12.33], [4.009, 0.845, 5.657], [1.858, 3.385, 11.957], [4.506, 9.771, 5.772], [3.148, 3.468, 6.124], [2.521, 4.906, 6.721], [3.3, 5.121, 9.674], [9.308, 2.942, 9.134], [0.713, 1.073, 11.754], [8.903, 5.334, 11.416], [6.774, 2.499, 14.88], [9.048, 5.854, 14.022], [1.071, 7.99, 9.952], [9.202, 8.888, 10.267], [6.991, 9.815, 17.018], [4.399, 2.02, 8.017], [7.486, 9.611, 5.963], [4.111, 2.156, 9.677], [9.533, 10.154, 12.851], [2.623, 1.582, 10.053], [7.256, 10.01, 11.794], [7.993, 0.663, 5.822], [10.472, 0.589, 6.206], [8.596, 8.468, 5.549], [5.843, 9.345, 11.267], [6.711, 5.338, 10.14], [9.773, 7.464, 6.105], [3.448, 8.718, 5.061], [9.188, 4.302, 8.234], [0.129, 0.841, 13.246], [3.411, 1.947, 6.72], [7.626, 4.371, 11.08], [0.634, 7.739, 5.215], [1.396, 2.257, 10.902], [2.069, 1.305, 7.378], [1.235, 0.17, 14.21], [2.789, 7.452, 12.034], [8.727, 9.276, 11.79], [1.579, 6.96, 11.097], [8.157, 3.08, 10.259], [2.666, 6.396, 6.013], [0.243, 10.16, 8.602], [8.579, 7.812, 12.609], [3.933, 3.73, 10.092], [1.871, 5.576, 10.285], [9.349, 5.873, 6.032], [5.695, 9.774, 9.72], [9.413, 6.351, 12.531], [0.433, 6.682, 12.216], [8.902, 1.745, 8.1], [5.238, 1.7, 10.721], [9.834, 4.478, 6.746], [4.267, 6.176, 10.391], [5.121, 5.751, 15.545], [0.264, 2.769, 9.807], [1.863, 9.152, 6.901], [10.144, 7.732, 7.682], [6.03, 9.548, 5.19], [9.42, 3.087, 5.94], [0.948, 4.583, 6.895], [9.185, 1.55, 6.5], [3.348, 5.159, 8.078], [5.762, 6.63, 10.108], [7.209, 9.273, 7.526], [2.166, 7.961, 5.786], [4.413, 5.929, 14.034], [10.374, 8.653, 9.085], [6.99, 3.815, 12.443], [1.078, 0.036, 7.262], [4.611, 9.432, 7.37], [5.838, 8.989, 8.324], [5.655, 7.423, 8.713], [8.614, 2.289, 18.725], [5.942, 9.033, 18.046], [1.667, 4.255, 23.887], [2.947, 0.623, 19.707], [0.696, 5.796, 18.168], [4.106, 0.746, 23.937], [9.985, 0.803, 18.442], [1.921, 4.899, 15.334], [1.702, 2.509, 21.93], [3.144, 5.955, 18.139], [1.666, 0.755, 23.883], [6.918, 7.75, 23.888], [0.431, 0.819, 20.268], [5.543, 4.249, 22.414], [0.295, 4.252, 22.411], [8.212, 5.998, 23.511], [0.495, 4.326, 20.279], [6.923, 2.601, 19.75], [7.876, 8.735, 16.184], [1.914, 5.886, 19.865], [5.758, 7.799, 20.261], [4.108, 4.248, 23.938], [5.543, 0.748, 22.415], [9.356, 0.751, 23.939], [2.687, 8.286, 14.906], [1.704, 9.5, 21.929], [0.218, 9.414, 18.611], [9.359, 4.25, 23.937], [9.771, 3.75, 16.549], [0.444, 7.736, 16.51], [9.675, 2.503, 22.121], [8.187, 4.317, 20.02], [8.621, 5.961, 18.18], [8.21, 9.498, 23.513], [9.68, 9.503, 22.124], [4.427, 2.498, 22.124], [6.972, 9.392, 19.85], [3.119, 4.213, 20.105], [6.953, 6.001, 21.928], [9.678, 6.001, 22.118], [0.539, 7.513, 20.189], [5.144, 2.177, 16.002], [8.332, 7.91, 19.704], [9.67, 4.178, 18.583], [8.209, 2.5, 23.514], [4.428, 9.497, 22.121], [6.954, 9.495, 21.93], [6.918, 4.252, 23.884], [1.668, 7.749, 23.881], [4.47, 4.277, 18.502], [1.704, 5.997, 21.925], [9.995, 7.496, 18.366], [0.535, 0.721, 16.726], [4.428, 5.998, 22.121], [0.292, 0.754, 22.414], [6.189, 0.748, 20.261], [4.308, 2.608, 14.008], [5.701, 4.204, 20.248], [1.938, 9.422, 19.742], [2.084, 2.421, 19.798], [9.36, 7.748, 23.934], [3.028, 2.965, 17.912], [0.295, 7.749, 22.409], [5.546, 7.747, 22.414], [2.959, 5.997, 23.51], [2.958, 2.5, 23.512], [4.108, 7.747, 23.938], [7.225, 6.074, 19.746], [2.96, 9.497, 23.512], [6.952, 2.498, 21.931], [6.915, 0.749, 23.884], [4.428, 7.643, 18.422], [2.079, 6.647, 16.362], [7.648, 7.436, 14.698], [4.421, 7.001, 16.333], [2.041, 10.057, 15.953], [6.748, 5.806, 15.437], [0.612, 2.595, 18.426], [8.056, 10.302, 18.211], [4.715, 4.328, 16.239], [8.573, 3.664, 14.734], [6.022, 8.123, 14.067], [1.385, 2.814, 16.388], [5.735, 5.998, 18.41], [3.112, 7.727, 20.011], [5.936, 1.915, 12.731], [2.813, 8.851, 17.72], [6.141, 0.401, 16.257], [6.099, 7.712, 11.277], [5.802, 2.742, 18.027], [3.032, 4.23, 13.472], [4.048, 8.016, 13.471], [9.969, 2.16, 13.935], [3.296, 1.058, 16.0]]}, "structure_after_r2SCAN": {"cell_angstrom": [10.5, 10.5, 29.0], "elements": "O O O Si O Si Si Si O O O O O O Si O Si Si O O O O O O Si O Si O O Si Si Si O Si O O O Si Si O O O O O O O O Si O O O Si O Si O O O O O O Si O Si O Si O Si O Si O Si O O O O O O O Hf O O O O O O Hf Hf Hf O Hf O Hf O O Hf O O O O O O O O O O Hf O O Hf O O O O Hf O Hf Hf O O O O Hf O Hf O O Hf O O O Hf Hf O O Hf Hf Hf Hf O Hf Hf O O Hf Zr Zr O Zr O O O O Tb O Tb O O Tb O O O O Tb Zr O O", "tags": "1010001111111110011110001100010101011111001110111010111000000010011100001121121121221222111112221212112112221122111122222121122111112122222122211111111111111111111111", "positions_angstrom": [[4.842, 9.679, 12.366], [4.009, 0.845, 5.657], [1.659, 3.078, 11.916], [4.506, 9.771, 5.772], [3.148, 3.468, 6.124], [2.521, 4.906, 6.721], [3.288, 5.052, 9.668], [9.377, 2.928, 9.084], [0.358, 0.932, 11.405], [9.086, 5.222, 11.298], [6.631, 2.314, 14.62], [9.163, 5.703, 13.849], [1.174, 7.997, 9.843], [9.254, 8.783, 10.227], [6.813, 9.54, 16.583], [4.399, 2.02, 8.017], [7.486, 9.611, 5.963], [4.029, 2.056, 9.643], [9.632, 9.916, 12.877], [2.616, 1.315, 10.046], [7.349, 9.922, 11.726], [7.993, 0.663, 5.822], [10.472, 0.589, 6.206], [8.596, 8.468, 5.549], [5.909, 9.246, 11.259], [6.889, 5.342, 10.054], [9.773, 7.464, 6.105], [3.448, 8.718, 5.061], [9.188, 4.302, 8.234], [0.056, 0.796, 12.997], [3.411, 1.947, 6.72], [7.742, 4.324, 11.0], [0.634, 7.739, 5.215], [1.318, 2.056, 10.736], [2.069, 1.305, 7.378], [1.369, 0.481, 13.876], [2.977, 7.601, 11.817], [8.791, 9.143, 11.751], [1.696, 7.053, 11.047], [8.281, 2.996, 10.254], [2.666, 6.396, 6.013], [0.243, 10.16, 8.602], [8.588, 7.652, 12.474], [3.611, 3.573, 10.1], [1.939, 5.59, 10.366], [9.349, 5.873, 6.032], [5.711, 9.742, 9.736], [9.549, 6.274, 12.404], [0.534, 6.799, 12.162], [8.902, 1.745, 8.1], [5.253, 1.721, 10.584], [9.834, 4.478, 6.746], [4.422, 5.912, 10.376], [5.06, 5.54, 15.091], [0.402, 2.754, 9.562], [1.863, 9.152, 6.901], [10.144, 7.732, 7.682], [6.03, 9.548, 5.19], [9.42, 3.087, 5.94], [0.948, 4.583, 6.895], [9.185, 1.55, 6.5], [3.348, 5.159, 8.078], [5.831, 6.551, 10.057], [7.209, 9.273, 7.526], [2.166, 7.961, 5.786], [4.48, 5.761, 13.531], [10.42, 8.64, 9.057], [7.032, 3.74, 12.316], [1.078, 0.036, 7.262], [4.611, 9.432, 7.37], [5.838, 8.989, 8.324], [5.655, 7.423, 8.713], [8.34, 2.093, 18.185], [5.624, 8.835, 17.5], [1.353, 3.994, 23.328], [2.609, 0.32, 19.079], [0.407, 5.646, 17.631], [3.792, 0.485, 23.378], [9.701, 0.576, 17.907], [1.757, 4.721, 14.819], [1.388, 2.247, 21.371], [2.875, 5.724, 17.545], [1.352, 0.494, 23.324], [6.605, 7.488, 23.329], [0.126, 0.566, 19.716], [5.23, 3.988, 21.855], [-0.018, 3.991, 21.853], [7.898, 5.737, 22.953], [0.194, 4.101, 19.734], [6.636, 2.352, 19.227], [7.877, 8.374, 16.137], [1.619, 5.671, 19.303], [5.418, 7.54, 19.7], [3.795, 3.987, 23.379], [5.23, 0.486, 21.856], [9.043, 0.49, 23.38], [2.395, 8.076, 14.499], [1.39, 9.239, 21.37], [-0.136, 9.161, 18.054], [9.046, 3.989, 23.378], [9.56, 3.627, 16.096], [-0.059, 7.392, 15.865], [9.361, 2.242, 21.563], [7.877, 4.07, 19.528], [8.3, 5.685, 17.67], [7.896, 9.237, 22.954], [9.366, 9.242, 21.565], [4.113, 2.237, 21.565], [6.627, 9.152, 19.343], [2.79, 3.947, 19.477], [6.64, 5.739, 21.369], [9.364, 5.739, 21.559], [0.218, 7.29, 19.647], [4.966, 1.815, 15.627], [7.976, 7.66, 19.169], [9.391, 3.943, 18.118], [7.895, 2.239, 22.955], [4.115, 9.236, 21.562], [6.641, 9.233, 21.372], [6.604, 3.991, 23.325], [1.354, 7.488, 23.322], [4.145, 4.016, 17.904], [1.391, 5.736, 21.366], [9.594, 7.29, 17.78], [0.314, 0.45, 16.246], [4.115, 5.737, 21.562], [-0.021, 0.492, 21.855], [5.832, 0.509, 19.739], [4.206, 2.237, 13.692], [5.386, 3.95, 19.68], [1.578, 9.123, 19.195], [1.805, 2.138, 19.193], [9.046, 7.487, 23.375], [2.78, 2.656, 17.237], [-0.018, 7.488, 21.85], [5.233, 7.486, 21.855], [2.646, 5.736, 22.951], [2.645, 2.238, 22.954], [3.795, 7.486, 23.379], [6.898, 5.812, 19.206], [2.646, 9.235, 22.953], [6.638, 2.237, 21.372], [6.602, 0.488, 23.325], [4.147, 7.392, 17.881], [1.683, 6.447, 15.862], [7.74, 7.171, 14.553], [4.31, 6.866, 15.726], [1.902, 9.829, 15.525], [6.701, 5.5, 15.042], [0.337, 2.36, 17.862], [7.723, 10.158, 17.838], [4.514, 4.132, 15.698], [8.29, 3.601, 14.349], [6.139, 7.983, 13.985], [0.928, 2.596, 15.683], [5.431, 5.751, 17.838], [2.809, 7.464, 19.472], [5.99, 1.613, 12.567], [2.397, 8.461, 17.19], [6.17, 0.079, 15.61], [6.106, 7.624, 11.249], [5.523, 2.472, 17.528], [3.086, 3.99, 13.148], [4.134, 7.882, 13.442], [9.814, 2.049, 13.716], [3.468, 0.381, 15.684]]}, "notes_on_the_results": {"known_limit": "Where our DFT code holds a lanthanide's 4f shell in the core, it uses pslibrary's PAW files with an added f projector. That projector was set by agreement with VASP, so a repeat in VASP isn't wholly independent. "}, "run_times": ["melt and quench of 2 cells with the learned potential PET-MAD, 64 runs (166 atoms): 2,493 to 5,575 s each on 4 vCPUs (AMD EPYC, Intel Xeon).", "r²SCAN relaxation in our DFT code, 127 runs (166 atoms): 112 to 939 s each on 16 vCPUs (AMD EPYC, Intel Xeon).", "HSE06 single point in our DFT code, 4 runs (166 atoms): 434 to 899 s each on 16 vCPUs (AMD EPYC, Intel Xeon)."]}